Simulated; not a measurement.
{"property": "binding of a point defect to a dislocation", "host": "Si", "host_structure": "diamond-cubic", "dislocation": "Lomer edge dislocation", "burgers_vector": "1/2⟨110⟩, 3.85 Å long", "line": "⟨110⟩", "glide_plane": "{001}", "form": "5/7 ring (rings as seen along the line)", "defect": "interstitial S", "series": ["Interstitials at the Lomer edge dislocation in Si, by defect", "Interstitial S at the dislocations of Si, by dislocation", "Interstitial S at the Lomer edge dislocation in diamond-cubic elements, by host"], "definition": "The defect's energy in the perfect crystal less that at its best place found at the core, each over the same cell without it, so that a positive value means attraction. The defect is defined by the atoms added and removed, and may take any shape. The main value has the Fermi level at the middle of each method's own gap, and on each side the charge that HSE06 makes stable there, among those found. The cores' own bands keep their filling.", "cell": "A periodic cell of 560 atoms, 15.4 Å long along the line, has two straight dislocations of opposite sign. Each lies 19 Å from the nearest other, and the cell was strained to cancel its mean stress, except along the line. One dislocation takes the defect.", "method": "Plane-wave PAW DFT in our DFT code, at 0 K, with no vibrations or spin–orbit coupling. Every run has a cutoff of 330 eV (the middle of its fade, and below the program's default for many elements) and Gaussian smearing of 0.01 eV. r²SCAN relaxed the structures, at its own lattice. The values in HSE06 and a dielectric-dependent r²SCAN hybrid (8.5% exact exchange, which is 1/ε∞ in r²SCAN) are single points on those. Each supercell's energy follows our DFT code's search for lower electronic states, magnetic ones included. The reference is a perfect supercell of 576 atoms with the same length along the line. Forces are under 0.02 eV/Å, at the k-point (¼, ¼, ¼). Charged cells have Kumagai and Oba's correction, with r²SCAN's static permittivity (a mean of 11.7), and the two cells are aligned by the potential at the atoms farthest from the cores. A charge counts only where our own test finds its carriers bound to the defect, and not spread through the cell or along a core. A carrier that only a hybrid's own relaxation would trap is missed.", "search": "At the core the learned potential PET-MAD made 96 relaxations, from unlike hollows and other places and from random leaps. At each charge of the main search another learned potential relaxed 76 starts. In 24 more in all, the interstitial had changed places with a near atom. DFT relaxed 3 structures: the lowest of those. The perfect crystal was searched likewise, with 6 in DFT.", "known_errors": "This kind of calculation missed its small check against measurements. In Si, r²SCAN binds neutral O 44% and neutral B 90% more strongly than measured, and neutral Au 53% more weakly, though measurements average over sites. A weaker check of sites, mostly against images of nitride alloys, passed with 9 of 10: in eight cases in GaN, AlN and diamond (four from one experiment) r²SCAN puts the solute on the observed side of the core, as its size alone would, and in GaN it picks the dislocation that gathers more Al, but not the one that gathers more Mg. Binding energies in other hosts, and the charge levels, are unchecked. In 15 repeats, a cell with 1.8 times the atoms changed r²SCAN's binding by 0.025 eV (3%) on average, and by up to 0.08 eV (20%) for a charged dopant in GaAs. In 5, a longer line changed it by 0.016 eV (1%) on average. In 29 random cases, two searches from different seeds, one twice as wide and neither with exchanges of atoms, gave main values within 0.05 eV in 25. For a vacancy and an interstitial in SiC they differed by 0.6 and 0.7 eV (19 and 66%). In 6 cases the energy at some charge differed by over 0.1 eV, so the other charges and the levels are less sure. On 67 bindings in 14 semiconductors, r²SCAN in VASP differed by 0.024 eV (2%) on average, and at most by 0.18 eV (43%), for Cu in InP. That leaves out five in which VASP ended in another spin state, and those in which it gave no value. In 58 tests of r²SCAN, PBEsol and RPBE on small cells, these settings gave forces within 0.5% of those at 600 eV with the default cores.", "doubts": ["Some of these results are doubtful; see the notes after them."], "charge": {"at_the_core": 0, "in_the_perfect_crystal": 0}, "binding_energy_eV": {"r²SCAN": 2.86, "HSE06": 2.8, "dielectric-dependent r²SCAN hybrid": 2.92}, "by_charge": {"+2": {"r²SCAN at the core": "not calculated", "r²SCAN in the perfect crystal": "3 Si at 2.10–2.27 Å, 0.0 μB, and metastable, as freeing carriers to a band gains 1.01 eV"}, "+1": {"r²SCAN at the core": "not calculated", "r²SCAN in the perfect crystal": "leaves holes in a band"}, "0": {"r²SCAN at the core": "2 Si at 2.13–2.16 Å, 0.0 μB", "r²SCAN in the perfect crystal": "2 Si at 2.10 Å, 0.0 μB", "binding_eV": {"r²SCAN": 2.86, "HSE06": 2.8}}}, "charge_levels": {"about": "Transitions between the charges that count, in eV above the perfect crystal's valence edge, so with no shallow, hydrogen-like ones. HSE06 has only the charges that r²SCAN makes stable in or near its gap, at the core or in the crystal. The core's are given only within the window in which the clean core stays neutral, as judged by the clean array's bands and by opening a bond to trap two carriers.", "r²SCAN": {"crystal's_gap": 0.77, "in_the_perfect_crystal": "none found", "window": [0.21, 0.54], "at_the_core": "none found", "binding_eV_with_the_Fermi_level_at_the_window's_ends": [2.86, 2.86]}, "HSE06": {"crystal's_gap": 1.15, "in_the_perfect_crystal": "none found", "window": [0.23, 0.93], "at_the_core": "none found", "binding_eV_with_the_Fermi_level_at_the_window's_ends": [2.8, 2.8]}}, "by_place": {"about": "r²SCAN's binding at each unlike place that it relaxed, with the charge 0 there and in the perfect crystal. ", "columns": ["x from the core's middle (Å)", "y", "the clean site's volume (% over the crystal's)", "nearest atoms", "binding (eV)"], "rows": [[-0.6, -1.6, 9.0, "2 Si at 2.13–2.16 Å", 2.86], [-4.0, -0.5, 5.6, "2 Si at 2.12 Å"], [0.0, 0.0, 5.9, "2 Si at 2.12 Å", 1.76]]}, "structures_in_r²SCAN": {"about": "Of the main states. Atoms are given in Å from the guest, with z along the line, and at the core y normal to {001}. The crystal's nearest neighbours are 2.36 Å apart. An interstitial's clean site is the six nearest atoms of the clean cell. A Löwdin charge depends on its basis, and suits only a comparison of the two places.", "clean_core": {"period_ang": 3.85, "in_7.70_ang_of_line": {"rings_of_3_4_5_or_7_atoms": {"5": 4, "7": 4}, "atoms_without_their_four_usual_neighbours": {}}, "shortest_and_longest_bonds_ang": {"Si–Si": [2.27, 2.56]}, "least_and_greatest_bond_angle_deg": [96, 129]}, "at_the_core": {"ang_from_the_core's_middle": 1.7, "side": "away from the extra half-plane (stretched)", "clean_site's_Voronoi_volume_percent_over_the_crystal's": 9.0, "electron's_potential_energy_at_the_clean_site_over_the_far_atoms'_eV": -0.29, "nearest_atoms": "2 Si at 2.13–2.16 Å", "host_atoms_that_moved_over_0.3_bonds": 0, "Lowdin_charge_e": -0.28, "moment_added_to_the_cell_muB": 0.0, "atoms": ["S 0.00 0.00 0.00", "Si 1.12 -1.81 0.01", "Si -2.16 0.00 0.01", "Si 3.13 -0.40 0.01", "Si -2.27 1.19 -2.00", "Si -2.27 1.19 2.02", "Si -0.64 2.82 -1.91", "Si -0.64 2.82 1.94", "Si 0.70 -3.08 -1.95", "Si 0.70 -3.08 1.98", "Si 1.76 2.76 -1.90", "Si 1.76 2.76 1.93", "Si 3.28 1.01 -1.91", "Si 3.28 1.01 1.93", "Si -3.66 -1.78 0.01", "Si 0.61 -1.52 -3.81", "Si 0.61 -1.52 3.83", "Si -1.70 -0.29 -3.81", "Si -1.70 -0.29 3.83", "Si -1.11 4.06 0.01"]}, "in_the_perfect_crystal": {"nearest_atoms": "2 Si at 2.10 Å", "host_atoms_that_moved_over_0.3_bonds": 0, "Lowdin_charge_e": -0.22, "moment_added_to_the_cell_muB": 0.0, "relaxation_volume_from_the_cell's_pressure_ang3": 18.8, "atoms": ["S 0.00 0.00 0.00", "Si 0.86 1.85 0.49", "Si 0.85 -1.85 0.51", "Si -0.31 2.25 -1.52", "Si -1.47 -2.25 0.50", "Si -2.48 -1.20 -1.41", "Si -2.46 1.20 -1.44", "Si 2.01 -2.15 -1.49", "Si -0.29 2.14 2.50", "Si 0.83 -1.17 -3.30", "Si -2.44 1.17 2.37", "Si 0.84 1.21 -3.32", "Si -2.45 -1.21 2.39", "Si 3.16 2.05 0.48", "Si 1.99 -2.05 2.51", "Si -3.59 1.98 0.48", "Si -1.38 -1.98 -3.35"]}}, "notes_on_the_results": {"doubts": ["So whatever happens over about 5 Å from a core may owe more to the cell than to a lone dislocation."]}, "run_times": ["r²SCAN relaxation of the host alone in the dipole's cell, with a search for lower electronic states, in our DFT code (560 atoms): 302 s on 32 vCPUs (AMD EPYC).", "a search of a defect's sites and shapes, with the learned potential PET-MAD, 2 runs (560 to 576 atoms): 429 to 565 s each on 16 vCPUs (AMD EPYC).", "r²SCAN relaxation of the defect in the dipole's cell, with a search for lower electronic states, in our DFT code, 3 runs (561 atoms): 25 to 27 s each on one H100.", "relaxations with a learned potential, and not DFT, 9 runs (561 to 577 atoms): 6 to 23 s each on one shared H100.", "HSE06 single point of the defect in the dipole's cell, with a search for lower electronic states, in our DFT code (561 atoms): 45 s on one H100.", "HSE06 single point of the host alone in the dipole's cell, with a search for lower electronic states, in our DFT code (560 atoms): 49 s on one H100.", "r²SCAN relaxation of carriers that the clean core traps, in the dipole's cell, with a search for lower electronic states, in our DFT code, 2 runs (560 atoms): 529 to 591 s each on 32 vCPUs (AMD EPYC).", "dielectric-dependent r²SCAN hybrid single point of the defect in the dipole's cell, with a search for lower electronic states, in our DFT code (561 atoms): 57 s on one H100.", "dielectric-dependent r²SCAN hybrid single point of the host alone in the dipole's cell, with a search for lower electronic states, in our DFT code (560 atoms): 56 s on one H200.", "r²SCAN relaxation of the host alone in the perfect supercell, with a search for lower electronic states, in our DFT code (576 atoms): 321 s on 32 vCPUs (AMD EPYC).", "r²SCAN relaxation of the defect in the perfect supercell, with a search for lower electronic states, in our DFT code, 6 runs (577 atoms): 330 to 1,102 s each on 32 vCPUs (AMD EPYC).", "HSE06 single point of the defect in the perfect supercell, with a search for lower electronic states, in our DFT code (577 atoms): 52 s on one H100.", "HSE06 single point of the host alone in the perfect supercell, with a search for lower electronic states, in our DFT code (576 atoms): 47 s on one H100.", "dielectric-dependent r²SCAN hybrid single point of the defect in the perfect supercell, with a search for lower electronic states, in our DFT code (577 atoms): 57 s on one H200.", "dielectric-dependent r²SCAN hybrid single point of the host alone in the perfect supercell, with a search for lower electronic states, in our DFT code (576 atoms): 56 s on one H200."]}